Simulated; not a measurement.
{"conductor": "Mo (bcc)", "boundary": "Σ51 (551)[1-10] symmetric tilt boundary", "disorientation_deg": 16.1, "series": ["The resistance of grain boundaries in Mo (bcc): symmetric tilt about [1-10]", "The resistance of the Σ51 (551)[1-10] symmetric tilt boundary in cubic conductors"], "method": "Landauer transmission at zero bias between two semi-infinite perfect crystals, from plane-wave PAW DFT in our DFT code, in r²SCAN, PBEsol and LAK (the meta-GGA of Lebeda, Aschebrock and Kümmel), all on one structure. The junction's potential comes from a slab of 247 atoms, with about 15 Å or more of each crystal, k-points that span 38 Å or more, a Gaussian smearing of 0.1 eV and no search for lower electronic states. Each crystal's potential comes from a bulk run of its own. The plane waves fade out smoothly around 450 eV in r²SCAN, 300 eV in PBEsol and 570 eV in LAK. The conductance per area, G, is averaged over the electrons' energies at 300 K, with the atoms at rest, and is summed over 279 inequivalent k-points in r²SCAN, which the program refined. With G₁ and G₂ the perfect crystals' ballistic conductances, the specific resistance is 1/G − (1/G₁ + 1/G₂)/2, a formula that takes the arriving electrons' directions to be randomised. 1 fΩ m² is 10⁻¹⁵ Ω m². In r²SCAN, PBEsol and LAK we left out the program's second self-consistent run, at 300 K and on refined k-points.", "structure_found_by": "The clean boundary is flat, ordered and at 0 K. 2,080 trials on interatomic potentials, ranked by the learned potential PET-MAD, proposed its forms. r²SCAN relaxed the best in a periodic bicrystal, whose boundaries are about 13 Å apart, and this is the lowest that ended soundly, or the simplest that ties with it. It was then set between two perfect crystals at r²SCAN's lattice, which were held at the offset of that bicrystal's grains, and r²SCAN relaxed the 25 Å between them again, in a slab with about 7 Å or more of each.", "tests": "On 15 ordered grain boundaries in 11 conductors, 25 Å of each crystal in the slab changed the resistance by at most 0.5%. Relaxing a region about 10 Å thicker around each of those boundaries changed its resistance by at most 2%. As a second code, SIESTA with TBtrans repeated 200 of our smaller ordered boundaries in PBEsol, on the same structures and by the same formula. Of those, 95 had a guest, and 183 were drawn at random. It gave no result on 2 more. Our DFT code's whole resistance differed from SIESTA's by a median 1.3%, and by at most 20%.", "lab_check": "This method missed its lab check. As a share of what measured polycrystals show for each boundary crossed, which is itself uncertain by up to twofold, the median resistance of clean coincidence boundaries was about 90% in Al, 20% in Cu and 20% in Ni. Against less certain measurements it was about 50% in Au and 80% in Mo. Aluminium's coherent twin resisted 9 times as much as in its one measurement, in each of two programs. Earlier studies by this method missed too, as real boundaries in bulk metals resisted more than the calculated ones.", "doubts": ["Some of these results are doubtful; see the notes after them."], "results": {"r²SCAN": {"specific_resistance_fOhm_m2": 0.712, "conductance_per_fOhm_m2": 0.639, "perfect_crystal's_ballistic_conductance_per_fOhm_m2": 1.17, "percent_of_channels_reflected": 45.5, "program's_estimate_of_the_k_sum's_error_in_the_conductance_percent": 0.9}, "PBEsol": {"specific_resistance_fOhm_m2": 0.677, "conductance_per_fOhm_m2": 0.6655, "perfect_crystal's_ballistic_conductance_per_fOhm_m2": 1.21, "percent_of_channels_reflected": 45.0, "program's_estimate_of_the_k_sum's_error_in_the_conductance_percent": 0.9}, "LAK": {"specific_resistance_fOhm_m2": 0.759, "conductance_per_fOhm_m2": 0.6067, "perfect_crystal's_ballistic_conductance_per_fOhm_m2": 1.12, "percent_of_channels_reflected": 46.1, "program's_estimate_of_the_k_sum's_error_in_the_conductance_percent": 0.9}}, "range_across_methods_as_percent_of_their_mean": 11.6, "resistivity_that_one_such_boundary_across_a_line_every_10_nm_would_add_uOhm_cm": {"r²SCAN": 7.12, "PBEsol": 6.77, "LAK": 7.59}, "copper_calculated_likewise": {"boundary": "Σ5 (210)[001] symmetric tilt boundary", "specific_resistance_fOhm_m2": {"r²SCAN": 0.142, "PBEsol": 0.14, "LAK": 0.146}, "this_boundary's_over_that": {"r²SCAN": 5.0, "PBEsol": 4.8, "LAK": 5.2}}, "the_boundary": {"about": "In r²SCAN, for the clean boundary in the periodic bicrystal. A bond joins atoms within 3.8 Å. An atom is disturbed if its neighbours lie, as a root mean square, over a tenth of the shortest bond from their places in either grain.", "lattice_constants_A": [3.151, 3.151, 3.151], "energy_J_m2": 1.795, "excess_volume_A3_per_A2": 0.21, "repeat's_area_A2": 70.9, "the_boundary's_plane_is": "no mirror or glide plane", "disturbed_atoms_per_nm2": 25.4, "net_bonds_missing_per_nm2": 5.6, "shortest_distances_A": {"bicrystal": {"Mo–Mo": 2.39}, "bulk": {"Mo–Mo": 2.73}}}, "its_electrons": {"method": "r²SCAN", "percent_reflected_at_0.15_eV_below_the_Fermi_level_at_it_and_0.15_eV_above": [44, 45, 47], "least_and_most_Bader_charge_e": {"between_the_crystals": {"Mo": [-0.16, 0.12]}, "in_the_lower_crystal": {"Mo": 0.01}}}, "structure": {"repeat_in_the_plane_A": [[4.4559, 0.0, 0.0], [-2.2279, 15.9106, 0.0]], "lower_crystal": {"fills_the_heights_below_A": 0.365, "vectors_A": [[-4.4559, 0.0, 0.0], [-2.2279, -15.9106, 0.0], [-2.2279, -1.5599, 0.2206]], "atoms_A": [["Mo", 1.114, 1.954, 6.432]]}, "atoms_between_A": [["Mo", -1.114, 12.254, 0.49], ["Mo", 1.114, 10.7, 0.699], ["Mo", -1.114, 9.143, 0.912], ["Mo", 1.114, 7.583, 1.123], ["Mo", 3.342, 6.022, 1.346], ["Mo", 1.114, 4.456, 1.564], ["Mo", 3.342, 2.894, 1.791], ["Mo", 1.114, 1.334, 2.021], ["Mo", 1.114, 15.688, 2.256], ["Mo", -1.114, 14.137, 2.483], ["Mo", 1.114, 12.586, 2.706], ["Mo", -1.114, 11.027, 2.909], ["Mo", 1.114, 9.466, 3.111], ["Mo", 3.342, 7.9, 3.312], ["Mo", 1.114, 6.332, 3.53], ["Mo", 3.342, 4.758, 3.752], ["Mo", 1.114, 3.194, 3.99], ["Mo", 3.342, 1.633, 4.233], ["Mo", 1.114, 0.085, 4.48], ["Mo", 1.114, 14.447, 4.716], ["Mo", -1.114, 12.904, 4.937], ["Mo", 1.114, 11.353, 5.131], ["Mo", -1.114, 9.795, 5.314], ["Mo", 1.114, 8.222, 5.498], ["Mo", 3.342, 6.643, 5.702], ["Mo", 1.114, 5.068, 5.924], ["Mo", 3.342, 3.504, 6.182], ["Mo", 1.114, 1.941, 6.442], ["Mo", 3.342, 0.395, 6.702], ["Mo", -1.114, 14.751, 6.964], ["Mo", 1.114, 13.215, 7.195], ["Mo", -1.114, 11.662, 7.372], ["Mo", 1.114, 10.11, 7.521], ["Mo", -1.114, 8.535, 7.672], ["Mo", 1.114, 6.962, 7.837], ["Mo", 3.342, 5.384, 8.091], ["Mo", 1.114, 3.828, 8.367], ["Mo", 3.342, 2.292, 8.639], ["Mo", 1.114, 0.706, 8.919], ["Mo", 1.114, 15.05, 9.208], ["Mo", -1.114, 13.503, 9.497], ["Mo", 1.114, 11.948, 9.646], ["Mo", -1.114, 10.377, 9.734], ["Mo", 1.114, 8.81, 9.813], ["Mo", 3.342, 7.212, 9.987], ["Mo", 1.114, 5.671, 10.205], ["Mo", 3.342, 4.27, 10.662], ["Mo", 1.114, 2.742, 10.836], ["Mo", 3.342, 1.199, 10.99], ["Mo", -1.114, 15.333, 11.409], ["Mo", 1.114, 13.705, 11.841], ["Mo", 1.114, 10.469, 11.951], ["Mo", -1.114, 8.892, 11.954], ["Mo", -1.114, 12.052, 11.945], ["Mo", 1.114, 7.312, 12.029], ["Mo", 3.342, 3.295, 13.118], ["Mo", 1.114, 4.815, 13.139], ["Mo", 1.114, 1.673, 13.146], ["Mo", 3.342, 0.137, 13.193], ["Mo", 3.342, 6.549, 13.533], ["Mo", 1.114, 8.611, 14.081], ["Mo", -1.114, 10.115, 14.188], ["Mo", 1.114, 11.676, 14.282], ["Mo", -1.114, 13.165, 14.407], ["Mo", 1.114, 14.515, 15.05], ["Mo", 1.114, 0.148, 15.218], ["Mo", 3.342, 1.734, 15.337], ["Mo", 1.114, 3.294, 15.401], ["Mo", 3.342, 4.856, 15.523], ["Mo", 1.114, 6.443, 15.737], ["Mo", -1.114, 8.013, 16.055], ["Mo", 1.114, 9.65, 16.372], ["Mo", -1.114, 11.201, 16.569], ["Mo", 1.114, 12.71, 16.833], ["Mo", -1.114, 14.256, 17.117], ["Mo", 1.114, 15.845, 17.376], ["Mo", 1.114, 1.496, 17.505], ["Mo", 3.342, 3.07, 17.65], ["Mo", 1.114, 4.616, 17.801], ["Mo", 3.342, 6.168, 18.006], ["Mo", 1.114, 7.714, 18.268], ["Mo", -1.114, 9.278, 18.528], ["Mo", 1.114, 10.83, 18.787], ["Mo", -1.114, 12.392, 19.033], ["Mo", 1.114, 13.957, 19.289], ["Mo", -1.114, 15.531, 19.507], ["Mo", 3.342, 1.198, 19.693], ["Mo", 1.114, 2.762, 19.877], ["Mo", 3.342, 4.317, 20.056], ["Mo", 1.114, 5.866, 20.265], ["Mo", 3.342, 7.412, 20.495], ["Mo", 1.114, 8.964, 20.739], ["Mo", -1.114, 10.517, 20.984], ["Mo", 1.114, 12.079, 21.224], ["Mo", -1.114, 13.643, 21.457], ["Mo", 1.114, 15.216, 21.679], ["Mo", 1.114, 0.875, 21.885], ["Mo", 3.342, 2.439, 22.088], ["Mo", 1.114, 3.998, 22.285], ["Mo", 3.342, 5.552, 22.502], ["Mo", 1.114, 7.104, 22.723], ["Mo", -1.114, 8.658, 22.955], ["Mo", 1.114, 10.216, 23.188], ["Mo", -1.114, 11.778, 23.419], ["Mo", 1.114, 13.342, 23.646], ["Mo", -1.114, 14.908, 23.864], ["Mo", 3.342, 0.56, 24.08], ["Mo", 1.114, 2.121, 24.294], ["Mo", 3.342, 3.674, 24.503], ["Mo", 1.114, 5.23, 24.722], ["Mo", 3.342, 6.781, 24.937]], "upper_crystal": {"fills_the_heights_above_A": 25.063, "vectors_A": [[4.4559, 0.0, 0.0], [2.2279, 15.9106, 0.0], [2.2279, 1.5599, 0.2206]], "atoms_A": [["Mo", 1.114, 13.957, 19.218]]}}, "notes_on_the_results": {"doubts": ["In the transmission's longer slab r²SCAN leaves a force of 0.11 eV/Å on a relaxed atom."]}, "run_times": ["r²SCAN relaxation between two leads, in our DFT code (175 atoms): 424 s on 32 vCPUs (AMD EPYC).", "r²SCAN transmission in our DFT code (247 atoms): 3,231 s on 32 vCPUs (AMD EPYC).", "PBEsol transmission in our DFT code (247 atoms): 3,717 s on 32 vCPUs (AMD EPYC).", "LAK transmission in our DFT code, in which at least one calculation stopped for want of memory (247 atoms): 1,421 s on 32 vCPUs (AMD EPYC 9755).", "LAK transmission in our DFT code (247 atoms): 441 s on one H100."]}